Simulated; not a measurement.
{"formula": "Ti4MoCo5", "space_group": "P4/mmm", "property": "optical response and colour of a metal", "method": {"name": "r²SCAN", "program": "dft", "known_error": "In our tests on 21 metals, its reflectance near 633 nm missed the measured one by 4 percentage points in the median, but by 19 to 28 in copper, TiN and AuAl₂, and in an earlier test by 38 in VN."}, "notes": ["The spectrum is that of independent particles, without local fields or spin–orbit coupling. The free electrons' damping isn't calculated, but taken as 0.1 eV. The transitions between bands are smeared by 0.1 eV, and their lifetimes, which would smooth peaks and dips, are left out.", "A reflectance is a flat surface's at normal incidence, and the colour is that of its mirror reflection in daylight. They and ε are means over polarisations. The film is free-standing and has that mean ε, and the sunlight is AM1.5G. The sphere is far smaller than the wavelength, and a value for a range is a mean over photon energy.", "These are the figures of the magnetic order that is given, and can change much with that order. The plasma energy and colour can be far off if the moments are false.", "The lowest plasmon is taken as the first energy at which ε₁ rises through zero with an ε₂ under 2, or under 5 if that zero is sharp. The strongest peak of energy loss can lie far higher. Over 8 eV ε₁ often grazes zero, so the plasmon can be many eV wide, and another zero could have counted. Its energy hasn't been tested against measurement.", "The remaining notes are on the crystal's structure and ground state.", "r²SCAN puts the magnetic metals Cr, Fe and Co too low in energy beside many of their compounds, so one that has been made can seem unstable, most of all where that element is among its competing phases.", "r²SCAN can give a metal moments that are too large, or that the real one lacks, and can choose the wrong order."], "values": {"unscreened_plasma_energy_of_free_electrons_eV": 3.79, "least_unscreened_plasma_energy_over_polarisations_eV": 2.97, "polarisation_of_plasmon_and_onset": "across c", "lowest_plasmon_eV": 16.06, "interband_onset_eV": null, "reflectance_percent": {"450 nm": 55, "550 nm": 50, "633 nm": 51, "650 nm": 51}, "permittivity_at_633_nm": {"ε1": 12, "ε2": 23}, "interband_ε2": {"0.5 eV": 58, "0.75 eV": 27, "1 eV": 18, "1.25 eV": 18, "1.5 eV": 18, "2 eV": 22, "3 eV": 29, "5 eV": 9.6}, "colour_CIELAB": {"L*": 76, "a*": 2, "b*": -4, "C*": 4}, "sunlight_absorbed_by_an_opaque_piece_percent": 47, "daylight_through_a_10_nm_film_percent": 19, "width_of_hyperbolic_range_eV": 0.0, "absorption_of_a_small_sphere_in_water_um2_per_um3": {"400 to 700 nm": 7.8, "700 to 1350 nm": 5.1}, "mean_interband_ε2_from_800_to_2500_nm": 25}, "structure": {"cell": {"a": 2.996, "c": 14.894}, "sites": [["Ti", "2g", 0, 0, 0.2001], ["Ti", "2g", 0, 0, 0.3999], ["Mo", "1a", 0, 0, 0], ["Co", "1d", 0.5, 0.5, 0.5], ["Co", "2h", 0.5, 0.5, 0.1006], ["Co", "2h", 0.5, 0.5, 0.299]], "relaxed_in": "r²SCAN", "starting_structure": "a calculated one from the Alexandria database"}, "ground_state": {"method": "r²SCAN", "program": "dft", "energy_above_hull_meV_per_atom": 32, "magnetic_order": "ferromagnetic"}, "notes_on_the_results": {"notes": ["The free electrons' plasma energy is 3.79 eV (4.1 across c and 3.0 along c). The plasmon is given for light polarised across c, where the crystal conducts best. That polarisation's ε₁ first rises through zero at 1.04 eV, but with an ε₂ of 19 that is too damped to count as a plasmon. The lowest zero that is sharp, or has little loss, is the plasmon at 16.06 eV.", "Up to 8 eV, the mean ε₂ of the transitions between bands has a local peak of 29 at 3.0 eV. For light polarised across c, the ε₂ of the transitions between bands is already over 1 at 0.3 eV, the lowest energy that is looked at, so no onset is given. A clear window, in which it stays under 1 just above the plasmon, is looked for only where the plasmon lies under 5 eV.", "The absorption of a small sphere of it in water has no strong, clear peak between 0.5 and 5 eV, but rises to 52 μm² per μm³ by 5 eV. The sphere's plasmon needs ε₁ near −3.5 and a small ε₂.", "From 0.97 eV to 1.03 eV, ε₁ is negative for one polarisation and positive for another. But to count as hyperbolic it has to be larger in size than ε₂ in both, and no such range is 0.05 eV wide. Within that stretch it comes nearest at 1.00 eV, where ε is −1.7 + 19i across c and 1.8 + 20i along c."]}, "run_times": {"this_property": ["r²SCAN single point with independent-particle optics (10 atoms, 676 k-points, 338-point k-mesh for the optics, 173 bands, k·p interpolation between the k-points, spin-polarised): 2.8 min on 4 vCPUs (AMD EPYC)."]}}